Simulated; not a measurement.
{"formula": "NaLaSn2Se4", "space_group": "P2/m", "property": "Mössbauer parameters", "of": {"nucleus": "119Sn"}, "method": {"name": "r²SCAN+rVV10", "program": "dft", "known_error": "In our tests its isomer shifts missed 27 measured ones by 0.12 mm/s on average, and its splittings were typically a quarter off, and too large for tin(II)."}, "notes": ["The parameters are for atoms at rest. Velocities are for the γ ray of 23.87 keV. The splitting has the sign of eQVzz, for the excited level's tabulated quadrupole moment Q of −132 mb (Stone, IAEA, INDC(NDS)-0833, 2021). A site's number counts its element's sites in the structure's order.", "The isomer shift is against CaSnO₃ or SnO₂, from the density at the nucleus by a straight line that is fitted to the measured shifts of 27 sites. How well it ranks similar crystals hasn't been tested.", "Spin–orbit coupling is left out, which can move the gradients at and beside Sn. In our tests it moved some heavy elements' by next to nothing, and Bi's in Bi₂Se₃ by over half.", "The remaining notes are on the crystal's structure and ground state.", "The gap in r²SCAN+rVV10 is typically 20 to 30% too narrow, by our tests."], "structure": {"cell": {"a": 7.253, "b": 4.283, "c": 7.509, "beta": 108.73}, "sites": [["Na", "1a", 0, 0, 0], ["La", "1e", 0.5, 0.5, 0], ["Sn", "1f", 0, 0.5, 0.5], ["Sn", "1g", 0.5, 0, 0.5], ["Se", "2m", 0.2521, 0, 0.7529], ["Se", "2n", 0.255, 0.5, 0.2504]], "relaxed_in": "r²SCAN+rVV10", "starting_structure": "a calculated one from the Alexandria database"}, "values": {"sites": {"Sn1": {"isomer_shift_mm_per_s": 3.98, "quadrupole_splitting_mm_per_s": 0.4, "Vzz_1e21_V_per_m2": -4.87, "asymmetry": 0.1, "Vzz_axis": "towards a neighbouring Se"}, "Sn2": {"isomer_shift_mm_per_s": 3.97, "quadrupole_splitting_mm_per_s": -0.24, "Vzz_1e21_V_per_m2": 2.87, "asymmetry": 0.19, "Vzz_axis": "towards a neighbouring Se"}}, "mean_isomer_shift_mm_per_s": 3.98}, "ground_state": {"method": "r²SCAN+rVV10", "program": "dft", "energy_above_hull_meV_per_atom": 74, "magnetic_order": "none"}, "notes_on_the_results": {"notes": ["By Löwdin's projections, Sn1's valence shell holds 1.93 s and 1.61 p electrons, of which the p orbital along the axis of Vzz holds 0.57 electrons, and the two across it 0.52 each on average; Sn2's valence shell holds 1.94 s and 1.65 p electrons, of which the p orbital along the axis of Vzz holds 0.53 electrons, and the two across it 0.56 each on average. These counts move charge from anions to cations, so they compare only between sites with like neighbours, and to about 0.03 electron. In our tests an imbalance of under 0.2 electron followed the gradient poorly. In a few test crystals an s electron was worth about +3.6 mm/s of shift, and a p electron −0.4."]}, "run_times": {"this_property": ["r²SCAN+rVV10 single point with electric field gradients (8 atoms, 180 k-points): 33 s on 4 vCPUs (Intel Xeon).", "r²SCAN+rVV10 single point (8 atoms, 180 k-points): 44 s on 4 vCPUs (Intel Xeon).", "Together these used 5.1 vCPU-minutes."]}}